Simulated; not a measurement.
{"formula": "K2Ag2PaSe4", "space_group": "C2/m", "property": "orbital make-up of the electronic states", "method": {"name": "r²SCAN+rVV10, with Löwdin's projections of the states", "program": "our DFT code", "known_error": "In our tests on 61 crystals, our DFT code and VASP agreed within 0.05 eV on a centre and 1 point on a share nine times in ten, but another choice of orbitals often changes a share by 10 to 60% of itself, and typically moves a centre by 0.1 eV, or by 0.3 for an early metal's d and 0.7 for a metal's p."}, "notes": ["Our DFT code projects the states on free atoms' orbitals, made orthogonal by Löwdin's method, and our own script averages over energy, so counts and shares are approximate.", "A shell's centre is the mean energy of the middle 80% of its filled states, over all its element's atoms, and its marks are the means around their 10% and 90% points. Its count includes its share of the bonds, so a formally empty shell has one too.", "Energies are from the valence-band top, and states are counted down to −12 eV, or −17 for K 3p, Pa 6d and Se 4p. A shell may have gaps between its marks, so its centre is a mean and needn't be a level. Weight in a distant band can pull a mark far out, and the centre too.", "In reality the 5f states of Pa are much changed by spin–orbit coupling and by correlation, which are left out, so their figures are only a rough guide.", "The shares of the highest filled and the lowest empty state are means over any states that are degenerate with them. Those within 0.3 eV can differ, since a flatter band nearby can outweigh that state.", "The rest of the states lies in shells that aren't named, such as most elements' outer s, or in no orbital, as between the atoms. Most metals' empty p shells aren't projected on, so their neighbours' counts and shares take in part of that weight.", "The d shell of Pa is wide enough to take in part of the neighbours' states, so its weight in the filled states can be too high.", "These states are calculated without spin–orbit coupling, which would split Se 4p.", "The remaining notes are on the crystal's structure and ground state.", "Few compounds of Pa have been made, so a missing competing phase is likelier than usual.", "A partly filled 5f shell has several states in r²SCAN, and a calculation can end in one that is up to 0.1 eV per atom above the lowest, with another gap and another ranking of the magnetic orders.", "r²SCAN puts the filled 5f levels of protactinium too high and the empty ones too low, so the real gap may be much wider than r²SCAN's.", "With spin–orbit coupling a gap in r²SCAN+rVV10 is usually too narrow, so it needn't be nearer the real one than the gap without.", "r²SCAN+rVV10 can choose the wrong magnetic order, or give one to a crystal that really has none."], "caution": "The crystal's structure or ground state is in some doubt; see the notes after the results.", "structure": {"cell": {"a": 15.36, "b": 4.241, "c": 7.889, "beta": 110.69}, "sites": [["K", "4i", 0.1355, 0, 0.5724], ["Ag", "4i", 0.3164, 0, 0.0128], ["Pa", "2a", 0, 0, 0], ["Se", "4i", 0.1967, 0, 0.206], ["Se", "4i", 0.4895, 0, 0.2446]], "relaxed_in": "r²SCAN+rVV10", "starting_structure": "a calculated one from the Alexandria database"}, "values": {"filled_shells": {"K 3p": {"electrons_per_atom": 6.0, "centre_eV": -14.74, "lower_mark_eV": -14.9, "upper_mark_eV": -14.6}, "Ag 4d": {"electrons_per_atom": 9.8, "centre_eV": -4.65, "lower_mark_eV": -5.5, "upper_mark_eV": -2.7}, "Pa 6d": {"electrons_per_atom": 2.5, "centre_eV": null, "lower_mark_eV": null, "upper_mark_eV": -2.4}, "Pa 5f": {"electrons_per_atom": 1.9, "centre_eV": -0.94, "lower_mark_eV": -3.1, "upper_mark_eV": 0.0}, "Se 4p": {"electrons_per_atom": 4.8, "centre_eV": -3.17, "lower_mark_eV": -5.2, "upper_mark_eV": -1.6}}, "shares_within_0.3_eV_of_the_valence_band_top_percent": {"Pa 5f": 98, "Se 4p": 1, "Ag 4d": 1}, "shares_within_0.3_eV_of_the_conduction_band_bottom_percent": {"Pa 5f": 75, "Pa 6d": 14, "Se 4p": 5, "the rest": 6}, "shares_of_the_highest_filled_state_percent": {"Pa 5f": 98, "Se 4p": 1, "Ag 4d": 1}, "shares_of_the_lowest_empty_state_percent": {"Pa 5f": 74, "Pa 6d": 18, "Se 4p": 3, "Ag 4d": 1, "the rest": 4}}, "ground_state": {"method": "r²SCAN+rVV10", "program": "our DFT code", "energy_above_hull_meV_per_atom": 0, "magnetic_order": "antiferromagnetic"}, "notes_on_the_results": {"notes": ["Part of Pa 6d lies far down, among the s bands, which pull its lower mark down to −13.4 eV, and can pull its centre too, which comes out at −4.83 eV, so neither is given as a value.", "The highest energy at which K 3p holds most of the states is −14.64 eV, and the next band begins 0.70 eV above that.", "The remaining notes are on the crystal's structure and ground state.", "The ground state's moments on protactinium are the spins alone, without the orbital moments that spin–orbit coupling brings. The real moments on protactinium, and their order, may be quite different, or they may vanish.", "The ground state's band edges weren't searched for again with spin–orbit coupling, so its gap with that may be too wide."]}, "run_times": {"this_property": ["Our DFT code, r²SCAN+rVV10 single point with density of states (18 atoms, 4×4×4 k-mesh, 448-point k-mesh for the density of states, spin-polarised): 14 min on 16 vCPUs (Intel Xeon)."]}}